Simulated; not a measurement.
{"formula": "Bi2SeS2", "space_group": "Immm", "property": "Seebeck coefficient against doping and temperature", "of": {"carriers": "holes"}, "method": {"name": "Boltzmann equation at a constant relaxation time, on HSE06's bands with spin–orbit coupling, as our own script fitted them to its levels and r²SCAN's", "program": "The DFT code and BoltzTraP2 26.3.1", "known_error": "In our tests on 16 doped crystals with gaps under 1 eV in r²SCAN, it missed 66 measured coefficients by 20 μV/K in the median, and nine in ten by under 70."}, "notes": ["BoltzTraP2 interpolated the bands from 522 k-points that symmetry leaves distinct, and misses further points near the edges by about 1 meV.", "Each mass is that of one parabolic band with as many holes and the same conductivity or Seebeck coefficient. Those are of the holes alone, and count the undoped crystal's own among them.", "The values without an axis are for grains of all orientations side by side.", "While one sign of carrier conducts, the coefficient depends on how the relaxation time changes with energy, and not on its length. The second set of values has scattering in proportion to the density of states, which in doped crystals missed measurements by more, nearly always falling short, and sometimes had the wrong sign.", "Doping only moves the Fermi level in the static crystal's bands, which is crude at 10²¹ per cm³. Phonon drag and polarons are left out, and whether the crystal can be so doped or so heated isn't calculated.", "The remaining notes are on the crystal's structure and ground state.", "The ground state's two gaps alone don't show whether spin–orbit coupling has inverted the bands.", "Without spin–orbit coupling, the gap in r²SCAN+rVV10 of a compound of Pb, Bi or Po can be far wider than the real one, as it is in PbTe and Bi₂Te₃.", "With spin–orbit coupling a gap in r²SCAN+rVV10 is usually too narrow, unless the bands are inverted, so it needn't be nearer the real one than the gap without."], "caution": "Some of these results are doubtful; see the notes after them.", "values": {"net_doping_per_cm3": [1e+18, 1e+19, 1e+20, 1e+21], "seebeck_coefficient_microvolt_per_K": {"300 K": [385, 204, 100, 40], "600 K": [325, 342, 187, 70], "900 K": [-19, 235, 244, 95]}, "seebeck_coefficient_with_scattering_by_density_of_states_microvolt_per_K": {"300 K": [306, 123, 3, 20], "600 K": [198, 221, 61, 15], "900 K": [-97, 93, 117, 19]}, "seebeck_coefficient_by_axis_microvolt_per_K": {"a": {"300 K": [397, 215, 103, 61], "600 K": [185, 356, 204, 98], "900 K": [-195, 108, 270, 131]}, "b": {"300 K": [382, 201, 99, 38], "600 K": [372, 340, 185, 65], "900 K": [92, 290, 240, 86]}, "c": {"300 K": [390, 211, 105, 17], "600 K": [202, 336, 176, 54], "900 K": [-193, 92, 228, 93]}}, "conductivity_over_relaxation_time_1e18_per_ohm_m_s": {"300 K": [0.16, 1.5, 11, 54], "600 K": [0.15, 1.0, 8.5, 49], "900 K": [0.86, 1.1, 6.7, 43]}, "conductivity_over_relaxation_time_by_axis_1e18_per_ohm_m_s": {"a": {"300 K": [0.057, 0.55, 4.3, 26], "600 K": [0.072, 0.42, 3.6, 26], "900 K": [0.63, 0.59, 3.1, 25]}, "b": {"300 K": [0.38, 3.5, 24, 120], "600 K": [0.34, 2.4, 19, 110], "900 K": [1.6, 2.3, 15, 95]}, "c": {"300 K": [0.043, 0.41, 3.2, 12], "600 K": [0.05, 0.29, 2.4, 11], "900 K": [0.37, 0.36, 1.8, 10]}}, "undoped_seebeck_coefficient_microvolt_per_K": {"300 K": 37, "600 K": -21, "900 K": -57}, "undoped_seebeck_coefficient_with_scattering_by_density_of_states_microvolt_per_K": {"300 K": -29, "600 K": -91, "900 K": -120}, "undoped_seebeck_coefficient_by_axis_microvolt_per_K": {"a": {"300 K": -174, "600 K": -234, "900 K": -226}, "b": {"300 K": 109, "600 K": 81, "900 K": 56}, "c": {"300 K": -146, "600 K": -200, "900 K": -222}}, "undoped_conductivity_over_relaxation_time_1e18_per_ohm_m_s": {"300 K": 0.00077, "600 K": 0.12, "900 K": 0.87}, "undoped_conductivity_over_relaxation_time_by_axis_1e18_per_ohm_m_s": {"a": {"300 K": 0.00035, "600 K": 0.072, "900 K": 0.66}, "b": {"300 K": 0.0017, "600 K": 0.23, "900 K": 1.6}, "c": {"300 K": 0.00026, "600 K": 0.047, "900 K": 0.39}}, "undoped_carriers_of_each_sign_per_cm3": {"300 K": 2400000000000000.0, "600 K": 5.1e+17, "900 K": 4.8e+18}, "fermi_level_below_the_valence_band_top_eV": {"300 K": [-0.05, 0.02, 0.13, 0.3], "600 K": [-0.17, -0.06, 0.08, 0.29], "900 K": [-0.22, -0.16, 0.02, 0.26]}, "conductivity_mass_in_electron_masses": {"300 K": [0.18, 0.19, 0.27, 0.52], "600 K": [0.27, 0.27, 0.33, 0.57], "900 K": [0.38, 0.39, 0.42, 0.65]}, "seebeck_mass_in_electron_masses": {"300 K": [0.43, 0.46, 0.78, 1.3], "600 K": [0.71, 0.73, 0.92, 1.2], "900 K": [0.94, 0.95, 1.0, 1.1]}, "highest_power_factor_over_relaxation_time_1e10_W_per_m_K2_s": {"300 K": 13, "600 K": 35, "900 K": 51}, "doping_at_that_power_factor_per_cm3": {"300 K": 4e+20, "600 K": 3e+20, "900 K": 4e+20}, "seebeck_coefficient_at_that_power_factor_microvolt_per_K": {"300 K": 66, "600 K": 126, "900 K": 158}, "with_a_coefficient_of_at_least_100_microvolt_per_K": {"highest_power_factor_over_relaxation_time_1e10_W_per_m_K2_s": {"300 K": 11}, "doping_at_that_power_factor_per_cm3": {"300 K": 1e+20}, "seebeck_coefficient_at_that_power_factor_microvolt_per_K": {"300 K": 100}}, "gap_of_these_bands_eV": 0.41}, "structure": {"cell": {"a": 4.083, "b": 5.559, "c": 12.976}, "sites": [["Bi", "4i", 0, 0, 0.1607], ["Se", "2b", 0, 0.5, 0.5], ["S", "4j", 0.5, 0, 0.3082]], "relaxed_in": "r²SCAN+rVV10", "starting_structure": "a calculated one from the Alexandria database"}, "ground_state": {"method": "r²SCAN+rVV10", "program": "dft", "energy_above_hull_meV_per_atom": 81, "magnetic_order": "none"}, "notes_on_the_results": {"notes": ["The bands are r²SCAN's, corrected by a fit to HSE06's own levels at 60 k-points. Near the edges the fit misses a point that is left out of it by about 2 meV, on average.", "The bands have a gap of 0.41 eV, against a gap of 0.32 eV in r²SCAN with spin–orbit coupling.", "Within 0.3 eV of their top, the valence bands have maxima at a point near k = (0, 0.56, 0) (2 valleys) and at the zone-boundary point k = (0.5, 0.5, 0) (2 valleys, 0.10 eV lower). Here k is in the reciprocal axes of the conventional cell. Valleys with a barrier of under 15 meV between them count as one.", "The undoped crystal's own electrons and holes change the coefficient by 10 μV/K or more up to 10¹⁸ per cm³ at 600 K and up to 10¹⁹ at 900 K, and the second set's often at heavier doping and lower temperature too. Those values, of which some even have their sign reversed, hang on the gap, and on giving electrons and holes the same relaxation time.", "The undoped values hang on the gap, and the coefficient above all on the assumption that electrons and holes have the same relaxation time. At 300 K the two sets disagree even in its sign, so the bands alone don't settle it. At 300 K they hold only for a perfect crystal, since a real one's defects can outnumber so few carriers.", "The highest power factor is sought among the dopings of 10¹⁷ to 10²¹ per cm³ that give the coefficient the carriers' own sign, and leave the Fermi level within 0.5 eV of the gap. At 300 K its coefficient is under 100 μV/K in size, so the carriers' own conduction of heat would leave a poor thermoelectric.", "The remaining notes are on the crystal's structure and ground state.", "Another structure of this formula, one built by analogy with a form of Bi₂Te₂Se, in space group R-3m, lies 39 meV per atom below the crystal."]}, "run_times": {"this_property": ["r²SCAN single point, 2 runs (5 atoms): 6 s (64 k-points) and 9 s (243 k-points) on 4 vCPUs (AMD EPYC).", "r²SCAN single point with band energies, 5 runs (5 atoms, 64 k-points): from 6 s (bands at 17 k-points) to 9 s (bands at 98 k-points) on 4 vCPUs (AMD EPYC), summing to 36 s.", "r²SCAN+SOC single point with band energies, 5 runs (5 atoms, 64 k-points): from 9 s (bands at 50 k-points) to 17 s (bands at 163 k-points) on 16 vCPUs (AMD EPYC), summing to 66 s.", "r²SCAN+SOC single point with band energies, 2 runs (5 atoms, 64 k-points): 9 s (bands at 17 k-points) and 11 s (bands at 15 k-points) on 4 vCPUs.", "Gaussian-process model of a hybrid's correction to the bands, 3 runs: 1 to 2 s each on 4 vCPUs (Intel Xeon), summing to 5 s.", "HSE06+SOC single point with band energies, 2 runs (5 atoms, 48 k-points, light settings): 43 s (bands at 20 k-points) and 65 s (bands at 25 k-points) on 16 vCPUs (AMD EPYC).", "BoltzTraP2, band interpolation and Boltzmann transport (5 atoms, 5 bands, 522 irreducible k-points): 16 s on 4 vCPUs (Intel Xeon).", "BoltzTraP2, band interpolation and search for valleys (5 atoms, 5 bands, 522 irreducible k-points): 13 s on 4 vCPUs (Intel Xeon).", "Together these used 53 vCPU-minutes."]}}